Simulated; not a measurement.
{"material": "amorphous SiO₂/largely crystalline HfO₂ with an oxide layer of 50% Ra and 50% Zr, at 10.9×10¹⁴ cations/cm²", "family": "thinner and thicker dipole layers between amorphous silica and largely crystalline hafnia", "design": {"dopant": "Ra", "codopant": "Zr", "share": 50, "cations": 12}, "added_cations_1e14_per_cm2": {"Ra": 5.44, "Zr": 5.44}, "method": "Learned potentials made this structure. NEP89 quenched the two films, and PET-MAD relaxed them, and then, with every mass set to 25 u, melted the middle of the stack at 5000 K, held it at 3200 K for 4.5 ps, cooled it to 1400 K in 9 ps and then to 100 K, and relaxed it. r²SCAN at 500 eV (PAW, Γ point, dipole correction) then relaxed it for up to 12 steps, towards 0.12 eV/Å. Atoms tagged 0 stayed where the potentials put them, and those tagged 2 moved as one body. The undoped stacks' and crystalline oxides' values were calculated beforehand in the DFT code, with the same PAW files. A threshold shift is the vacuum step of a blank, which is the same stack with a layer of HfO₂, less this stack's. The blank's layer has as many cations as this one. What HSE06 adds to the blank is taken from a blank with eight. No cell was tested for whether bonds still join the silica to the hafnia.", "check_against_measurements": "At this dose the method failed its check. With La, Al and Y, mean shifts from the blank were 0.37 V off, where predicting no shift gives 0.29, though the three came out in the measured order. From the stack with no layer, which wasn't the check's zero, they were 0.20 V off. The measured values were interpolated or scaled from other doses, and the other elements and quantities are unchecked at this one. No measured shift was compared for Ra. No measured shift was compared for Zr.", "limits": "There is no silicon channel, gate metal or fixed charge, and the layer was put at the interface by hand. The potentials have no explicit long-range electrostatics. PET-MAD's energies favour large dipoles more than r²SCAN's do, so it probably exaggerates differences between layers. The slab's free faces can set its gap. The melt's height is fixed by an assumed volume for each oxide, which the added thickness mostly repeats.", "note": "This is one small glass. Its step scatters from glass to glass by 0.6 to 1.2 V, depending on the layer, so only the mean of many is a prediction. A state's shares are as the DFT code divides it among the atoms, and another division would give other shares.", "zero_of_the_shifts": "The blank only adds HfO₂ to HfO₂, which should shift nothing, yet its vacuum step lies 0.41 ± 0.05 V from that of the stack with no layer, for an unknown cause. So the zero of these shifts is unsure by about that much, and those from the blank were mostly more negative than the measured ones.", "threshold_shift_of_all_cells_V": {"mean": -0.946, "standard_error": 0.072, "cells": 127, "mean_from_the_stack_with_no_layer": -0.534}, "r2SCAN": {"vacuum_step_hafnia_less_silica_eV": -0.753, "slab_gap_eV": 3.84, "highest_filled_state_shares": {"O": 0.96, "Si": 0.0, "Hf": 0.04, "Zr": 0.0, "Ra": 0.0}, "lowest_empty_state_shares": {"O": 0.49, "Si": 0.01, "Hf": 0.06, "Zr": 0.1, "Ra": 0.35}, "threshold_shift_V": -0.961, "largest_force_left_eV_per_angstrom": 1.19, "dopants": {"Ra": {"effective_coordination_number": 5.58, "oxygen_bond_angstrom": 2.785, "share_of_its_oxygens_on_Si": 0.11, "share_of_its_oxygens_on_Hf": 0.86}, "Zr": {"effective_coordination_number": 4.6, "oxygen_bond_angstrom": 2.045, "share_of_its_oxygens_on_Si": 0.38, "share_of_its_oxygens_on_Hf": 0.5}}, "Si_O_Si_bridges": 42, "oxygens_on_one_Si": 12, "O_O_bonds": 0}, "structure_from_the_learned_potentials": {"cell_angstrom": [10.5, 10.5, 31.0], "elements": "O Si Si O O Si Si O O Si O O O O O O Si Si O O O O O Si O O O O O Si O O Si Si Si O O O O O Si O Si O O Si O Si O O O O O O Si Si Si O Si O Si O O O O O Si Si Si O O O O O O O Hf O O Hf Hf O Hf O Hf O O Hf O O O Hf O O Hf O Hf O O Hf O O O O Hf O O O Hf Hf O O O Hf O Hf O Hf O O O Hf O Hf O Hf O O O Hf O O Hf O O Hf O Hf O O O Hf O O Zr O O Ra O O O Ra O Ra Zr Ra O Ra Zr O O Zr O Zr O O O O Zr Ra O O O O", "tags": "011101101001001000001100111100000101100011010011010001100011010011011000122121121211212112122221111211222212211222212111211221121211122122112122111111111111111111111111111111", "positions_angstrom": [[3.617, 1.126, 7.326], [5.086, 4.626, 13.906], [7.968, 0.477, 11.92], [8.3, 0.88, 10.373], [2.63, 7.328, 5.499], [0.498, 4.116, 11.576], [1.544, 1.669, 10.677], [6.095, 4.151, 5.736], [10.072, 4.647, 10.362], [1.507, 3.139, 6.122], [9.418, 0.23, 5.953], [2.474, 8.631, 9.924], [2.141, 4.634, 5.883], [0.182, 6.115, 5.945], [6.001, 3.126, 10.183], [10.441, 2.784, 5.79], [6.279, 2.517, 5.926], [1.749, 6.162, 6.275], [7.219, 9.412, 6.805], [8.988, 1.961, 7.876], [1.433, 1.057, 12.159], [6.502, 4.087, 14.587], [2.459, 2.173, 5.225], [8.832, 9.543, 6.906], [5.873, 5.885, 10.456], [3.703, 10.258, 11.721], [8.713, 6.684, 11.177], [10.394, 7.511, 13.0], [9.32, 8.074, 6.51], [2.61, 7.685, 8.595], [4.846, 8.746, 6.266], [6.202, 2.205, 7.525], [6.778, 5.261, 6.727], [8.939, 6.662, 12.794], [9.443, 6.507, 6.881], [10.122, 3.178, 12.556], [7.167, 1.751, 12.669], [1.699, 2.822, 7.717], [9.465, 6.393, 8.513], [7.808, 2.2, 5.475], [1.138, 6.965, 12.062], [4.769, 8.002, 11.196], [3.26, 8.761, 6.042], [0.647, 7.017, 10.51], [5.09, 1.649, 5.21], [9.194, 1.832, 6.251], [2.869, 1.46, 9.752], [3.292, 8.79, 11.294], [9.324, 9.931, 8.404], [1.671, 3.283, 10.9], [3.969, 6.852, 8.908], [2.619, 8.9, 7.52], [6.53, 4.688, 8.226], [0.276, 1.237, 9.765], [6.083, 4.419, 11.196], [3.077, 2.262, 8.353], [6.088, 8.315, 7.172], [6.265, 6.781, 6.682], [9.8, 6.196, 10.05], [5.193, 6.224, 13.58], [3.602, 1.123, 5.695], [7.519, 4.441, 11.854], [8.343, 5.433, 6.382], [1.749, 6.509, 7.883], [9.274, 0.127, 12.822], [4.474, 1.791, 14.118], [5.746, 3.326, 8.604], [9.342, 0.912, 9.11], [5.254, 7.229, 9.799], [5.972, 8.356, 8.805], [3.092, 10.142, 5.192], [4.138, 3.494, 8.453], [1.791, 6.483, 22.155], [0.145, 8.056, 23.784], [0.193, 9.808, 25.739], [3.363, 9.054, 17.586], [1.559, 9.806, 24.264], [4.176, 7.202, 20.781], [4.813, 1.835, 19.499], [6.808, 2.799, 24.283], [5.676, 8.166, 21.617], [5.397, 1.054, 23.794], [3.572, 2.44, 15.833], [9.492, 2.483, 21.578], [9.4, 4.55, 25.375], [7.479, 4.249, 20.147], [8.252, 9.803, 25.804], [9.575, 3.667, 19.841], [6.554, 6.308, 22.173], [7.919, 4.549, 23.996], [3.915, 3.581, 17.502], [6.808, 6.3, 24.282], [2.995, 9.804, 25.798], [8.254, 6.303, 25.804], [1.559, 2.805, 24.261], [6.47, 2.511, 22.104], [4.39, 0.028, 18.247], [2.759, 1.291, 17.652], [9.525, 10.374, 21.071], [6.811, 9.801, 24.278], [4.067, 9.531, 22.117], [1.618, 2.875, 22.158], [5.438, 2.799, 25.755], [5.392, 4.549, 23.796], [1.558, 6.306, 24.264], [2.674, 8.056, 23.98], [0.666, 2.19, 19.575], [7.923, 8.051, 23.991], [9.398, 8.052, 25.374], [1.993, 4.656, 21.356], [4.097, 4.154, 21.013], [5.394, 8.045, 23.796], [8.253, 2.799, 25.808], [9.4, 1.053, 25.373], [5.439, 6.298, 25.755], [0.733, 1.145, 21.422], [0.143, 4.554, 23.783], [4.678, 0.791, 21.432], [5.274, 9.889, 20.022], [6.794, 9.977, 22.105], [0.195, 2.805, 25.74], [2.941, 2.66, 19.133], [0.518, 10.286, 14.896], [4.141, 4.553, 25.376], [5.438, 9.802, 25.745], [2.526, 8.271, 21.471], [7.089, 7.915, 20.191], [2.676, 1.054, 23.978], [5.125, 1.04, 16.578], [4.141, 8.052, 25.376], [1.64, 8.153, 19.771], [6.247, 9.496, 17.72], [8.087, 1.132, 21.645], [2.672, 4.558, 23.98], [0.194, 6.303, 25.741], [8.121, 3.481, 13.512], [0.147, 1.059, 23.782], [4.143, 1.052, 25.375], [9.233, 4.224, 17.932], [0.034, 5.039, 20.746], [7.925, 1.052, 23.988], [7.454, 9.655, 19.319], [2.996, 2.804, 25.791], [2.996, 6.306, 25.796], [0.363, 1.489, 13.817], [3.877, 4.284, 14.909], [6.192, 7.961, 15.379], [3.656, 6.576, 18.301], [5.097, 9.743, 13.978], [9.88, 7.756, 15.842], [1.198, 5.374, 12.414], [9.575, 7.485, 21.336], [7.587, 1.159, 19.702], [6.734, 2.984, 17.782], [5.132, 0.809, 12.643], [0.336, 4.515, 15.897], [9.327, 2.563, 14.865], [0.775, 9.845, 17.699], [6.2, 9.931, 15.733], [6.739, 9.897, 12.024], [2.798, 1.06, 20.671], [5.937, 7.998, 13.332], [7.961, 7.803, 13.391], [9.519, 9.1, 14.485], [9.012, 5.394, 13.776], [8.082, 10.175, 15.428], [2.428, 7.879, 12.367], [1.386, 9.81, 22.16], [5.987, 4.434, 21.541], [8.002, 6.845, 17.129], [4.97, 4.031, 12.349], [8.961, 8.818, 18.463], [1.693, 2.382, 15.113], [2.168, 4.531, 19.366]]}, "structure_after_r2SCAN": {"cell_angstrom": [10.5, 10.5, 31.0], "elements": "O Si Si O O Si Si O O Si O O O O O O Si Si O O O O O Si O O O O O Si O O Si Si Si O O O O O Si O Si O O Si O Si O O O O O O Si Si Si O Si O Si O O O O O Si Si Si O O O O O O O Hf O O Hf Hf O Hf O Hf O O Hf O O O Hf O O Hf O Hf O O Hf O O O O Hf O O O Hf Hf O O O Hf O Hf O Hf O O O Hf O Hf O Hf O O O Hf O O Hf O O Hf O Hf O O O Hf O O Zr O O Ra O O O Ra O Ra Zr Ra O Ra Zr O O Zr O Zr O O O O Zr Ra O O O O", "tags": "011101101001001000001100111100000101100011010011010001100011010011011000122121121211212112122221111211222212211222212111211221121211122122112122111111111111111111111111111111", "positions_angstrom": [[3.617, 1.126, 7.326], [5.054, 4.967, 13.742], [7.927, 0.549, 11.924], [8.253, 0.928, 10.346], [2.63, 7.328, 5.499], [0.487, 4.195, 11.549], [1.522, 1.729, 10.694], [6.095, 4.151, 5.736], [10.036, 4.745, 10.368], [1.507, 3.139, 6.122], [9.418, 0.23, 5.953], [2.489, 8.649, 9.913], [2.141, 4.634, 5.883], [0.182, 6.115, 5.945], [5.971, 3.143, 10.178], [10.441, 2.784, 5.79], [6.279, 2.517, 5.926], [1.749, 6.162, 6.275], [7.219, 9.412, 6.805], [8.988, 1.961, 7.876], [1.438, 1.196, 12.2], [6.398, 4.261, 14.422], [2.459, 2.173, 5.225], [8.832, 9.543, 6.906], [5.969, 5.945, 10.33], [3.71, 10.276, 11.736], [8.686, 6.832, 11.168], [10.405, 7.618, 12.974], [9.32, 8.074, 6.51], [2.61, 7.685, 8.595], [4.846, 8.746, 6.266], [6.202, 2.205, 7.525], [6.778, 5.261, 6.727], [8.918, 6.83, 12.785], [9.443, 6.507, 6.881], [10.104, 3.28, 12.525], [7.083, 1.827, 12.627], [1.699, 2.822, 7.717], [9.465, 6.393, 8.513], [7.808, 2.2, 5.475], [1.132, 7.046, 12.038], [4.768, 8.036, 11.155], [3.26, 8.761, 6.042], [0.629, 7.102, 10.488], [5.09, 1.649, 5.21], [9.194, 1.832, 6.251], [2.861, 1.504, 9.769], [3.318, 8.82, 11.285], [9.324, 9.931, 8.404], [1.625, 3.364, 10.808], [3.969, 6.852, 8.908], [2.619, 8.9, 7.52], [6.53, 4.688, 8.226], [0.274, 1.236, 9.772], [6.118, 4.514, 11.102], [3.077, 2.262, 8.353], [6.088, 8.315, 7.172], [6.265, 6.781, 6.682], [9.768, 6.288, 10.066], [5.289, 6.552, 13.504], [3.602, 1.123, 5.695], [7.565, 4.452, 11.712], [8.343, 5.433, 6.382], [1.749, 6.509, 7.883], [9.253, 0.265, 12.8], [4.103, 2.169, 13.815], [5.746, 3.326, 8.604], [9.337, 0.913, 9.126], [5.253, 7.265, 9.799], [5.972, 8.356, 8.805], [3.092, 10.142, 5.192], [4.138, 3.494, 8.453], [1.687, 7.464, 21.945], [0.103, 9.1, 23.638], [0.152, 10.852, 25.592], [4.127, 9.87, 17.223], [1.517, 10.85, 24.117], [4.253, 8.167, 20.681], [5.023, 2.822, 19.457], [6.766, 3.843, 24.136], [5.727, 9.234, 21.412], [5.355, 2.098, 23.647], [3.564, 2.96, 15.65], [9.51, 3.466, 21.618], [9.358, 5.594, 25.228], [7.33, 5.355, 19.894], [8.21, 10.848, 25.658], [9.389, 4.346, 19.614], [6.622, 7.35, 22.012], [7.878, 5.593, 23.849], [4.027, 4.339, 17.287], [6.766, 7.344, 24.136], [2.953, 10.848, 25.652], [8.212, 7.347, 25.658], [1.517, 3.849, 24.115], [6.488, 3.618, 21.981], [4.69, 0.98, 18.168], [2.954, 2.056, 17.692], [9.357, 11.265, 21.04], [6.769, 10.845, 24.131], [4.032, 10.516, 22.004], [1.575, 3.904, 22.022], [5.396, 3.843, 25.608], [5.351, 5.593, 23.649], [1.516, 7.35, 24.117], [2.632, 9.1, 23.833], [0.436, 2.945, 19.464], [7.881, 9.095, 23.844], [9.356, 9.096, 25.227], [1.802, 5.628, 21.084], [4.029, 5.169, 20.758], [5.352, 9.089, 23.649], [8.211, 3.843, 25.661], [9.358, 2.097, 25.226], [5.397, 7.342, 25.608], [0.749, 2.161, 21.298], [0.101, 5.599, 23.636], [4.677, 1.778, 21.382], [5.263, 10.849, 19.985], [6.719, 11.08, 22.026], [0.153, 3.849, 25.593], [3.207, 3.654, 19.003], [0.486, 10.476, 14.88], [4.099, 5.597, 25.23], [5.396, 10.846, 25.599], [2.547, 9.239, 21.297], [7.251, 9.094, 20.031], [2.635, 2.098, 23.831], [5.174, 1.805, 16.243], [4.1, 9.096, 25.23], [1.94, 9.101, 19.479], [6.732, 11.02, 17.763], [8.056, 2.228, 21.594], [2.63, 5.602, 23.834], [0.152, 7.347, 25.594], [8.068, 3.596, 13.451], [0.106, 2.103, 23.636], [4.101, 2.096, 25.228], [9.229, 4.946, 17.738], [-0.116, 5.845, 20.45], [7.883, 2.096, 23.841], [8.054, 10.771, 19.327], [2.954, 3.849, 25.644], [2.954, 7.35, 25.649], [0.341, 1.694, 13.863], [3.73, 4.709, 14.616], [6.101, 8.341, 15.539], [3.68, 7.408, 18.192], [5.149, 10.189, 14.031], [9.903, 7.841, 15.81], [1.188, 5.453, 12.386], [9.423, 8.185, 21.432], [7.989, 2.474, 19.573], [6.796, 3.712, 17.387], [4.994, 1.064, 12.61], [0.346, 5.134, 15.598], [9.245, 2.736, 14.814], [1.158, 10.647, 17.462], [6.138, 10.321, 15.851], [6.768, 9.904, 12.027], [2.838, 2.18, 20.628], [6.013, 8.378, 13.476], [7.978, 7.939, 13.453], [9.524, 9.22, 14.494], [8.971, 5.5, 13.664], [7.986, 10.226, 15.257], [2.44, 7.919, 12.358], [1.374, 10.792, 21.965], [5.926, 5.499, 21.318], [8.166, 7.529, 17.612], [4.942, 4.346, 12.208], [9.352, 9.812, 18.388], [1.625, 2.64, 15.157], [2.1, 5.368, 19.12]]}, "run_times": ["melt and quench of 2 cells with the learned potential PET-MAD, 64 runs (174 atoms): 2,303 to 6,166 s each on 4 vCPUs (AMD EPYC, Intel Xeon).", "r²SCAN relaxation, 127 runs (174 atoms): 258 to 2,136 s each on 16 vCPUs (AMD EPYC, Intel Xeon).", "HSE06 single point, 4 runs (174 atoms): 678 to 1,135 s each on 16 vCPUs (AMD EPYC)."]}